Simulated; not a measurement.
{"formula": "RbH2ICl8", "space_group": "P-1", "property": "Bader charges", "method": {"name": "r²SCAN+rVV10, with Bader's analysis of the density", "program": "our DFT code", "known_error": "In our tests on over 100 crystals, our DFT code's and VASP's mean charges of an element differed by 0.01 e in the median, and by about 0.3 e at most, in perchlorates, where our DFT code's match a calculation with all the electrons."}, "notes": ["Sites are numbered by element in the order of the structure's list, and are given only where an element's atoms differ by 0.05 e or more.", "A Bader charge is not an oxidation state: in a salt it's usually smaller, and in an alloy it also counts how the atoms share the space.", "Our own script averages the atoms' charges, and gives any maximum of the density on a bond between two like atoms of a non-metal or metalloid to those atoms.", "The values leave out spin–orbit coupling.", "The remaining notes are on the crystal's structure and ground state.", "The gap of a halide in r²SCAN+rVV10 is typically 25 to 35% too narrow, by our tests.", "With spin–orbit coupling a gap in r²SCAN+rVV10 is usually too narrow, so it needn't be nearer the real one than the gap without."], "caution": "The crystal's structure or ground state is in some doubt; see the notes after the results.", "values": {"mean_charges_e": {"Rb": 0.9, "H": 0.36, "I": 1.81, "Cl": -0.43}, "charges_of_unlike_sites_e": {"Cl1": -0.45, "Cl2": -0.46, "Cl3": -0.42, "Cl4": -0.39}, "mean_basin_volumes_Å3": {"Rb": 28.8, "H": 3.9, "I": 16.8, "Cl": 32.1}}, "structure": {"cell": {"a": 6.273, "b": 6.209, "c": 9.021, "alpha": 78.26, "beta": 76.3, "gamma": 78.45}, "sites": [["Rb", "1a", 0, 0, 0], ["H", "2i", 0.2933, 0.5346, 0.7302], ["I", "1b", 0, 0, 0.5], ["Cl", "2i", 0.2582, 0.0859, 0.6429], ["Cl", "2i", 0.2209, 0.1724, 0.2505], ["Cl", "2i", 0.2435, 0.6349, 0.4744], ["Cl", "2i", 0.3004, 0.4815, 0.8764]], "relaxed_in": "r²SCAN+rVV10", "starting_structure": "a calculated one from the Alexandria database"}, "ground_state": {"method": "r²SCAN+rVV10", "program": "our DFT code", "energy_above_hull_meV_per_atom": 32, "magnetic_order": "none"}, "notes_on_the_results": {"notes": ["The basins leave out 6% of the cell, where the density is under 0.001 electrons per bohr³.", "The remaining notes are on the crystal's structure and ground state.", "The crystal's relaxation moved far from the starting structure."]}, "run_times": {"this_property": ["Our DFT code, r²SCAN+rVV10 single point with Bader charges (12 atoms, 120 k-points): 14 s on 16 vCPUs (Intel Xeon)."]}}